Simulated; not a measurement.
{"formula": "Rb3Mn2Cl7", "space_group": "I4/mmm", "property": "vacancy", "of": {"defect": "Mn vacancy", "charge": 0}, "method": {"name": "r²SCAN+U+rVV10 (U = 1.7 eV on Mn) supercell, relaxed in a fixed cell", "program": "dft", "known_error": ""}, "notes": ["It is in an antiferromagnetic supercell of 72 atoms that repeats every 10.1 Å.", "With a U, the energy of elemental Mn has a shift that is fitted to measured formation enthalpies.", "In the compound the chemical potential of Mn is at most its element's, and wherever it is lower, the vacancy costs less by as much.", "Only the neutral defect was calculated, though in a crystal with a gap a charged one may cost less.", "The remaining notes are on the crystal's structure and ground state.", "In our tests on five chlorides and bromides, the gap in r²SCAN with a U was up to 1.5 eV too narrow.", "r²SCAN+U+rVV10 can choose the wrong magnetic order, or give one to a crystal that really has none."], "caution": "The crystal's structure or ground state is in some doubt; see the notes after the results.", "structure": {"cell": {"a": 5.03, "c": 26.048}, "sites": [["Rb", "2a", 0, 0, 0], ["Rb", "4e", 0, 0, 0.1815], ["Mn", "4e", 0, 0, 0.4015], ["Cl", "2b", 0, 0, 0.5], ["Cl", "4e", 0, 0, 0.3057], ["Cl", "8g", 0, 0.5, 0.0947]], "relaxed_in": "r²SCAN+U+rVV10 (U = 1.7 eV on Mn)", "starting_structure": "a calculated one from the Materials Project"}, "values": {"formation_energy_with_its_atom_put_in_its_element_eV": 5.15, "element_as": "Mn's fitted energy", "change_of_net_moment_muB": 3.0}, "ground_state": {"method": "r²SCAN+U+rVV10", "program": "dft", "energy_above_hull_meV_per_atom": 0, "magnetic_order": "antiferromagnetic"}, "notes_on_the_results": {"notes": ["Relaxing moves the nearest atoms: 6 Cl by 0.08 to 0.23 Å outwards.", "The crystal's gap in r²SCAN+U+rVV10 is 4.72 eV, and the vacancy leaves 1.0 empty states in it, about 0.3 eV above the valence band, and 1.0 empty states in it, about 0.8 eV above the valence band, and 4.0 empty states in it, about 3.5 eV above the valence band, and 5.0 empty states in it, about 4.1 eV above the valence band (from 3.9 to 4.4 eV in this cell). Further empty levels lie down to about 0.3 eV under the conduction band, and its filled levels lie up to about 0.2 eV above the valence band.", "If Mn's charge in the crystal is +2, as was assumed, its vacancy leaves two holes. A U can hold them on single atoms, so relaxations were started with them on chosen atoms, and with none chosen. In the lowest, they go partly to 1 Mn at 5.0 Å from the empty site. The moment within that atom's sphere is 3.8 μB, against 4.4 in the crystal. Every start ended in that state. No start put a lone hole on a single anion. Other placements may be lower.", "A learned potential (PET-OMat) gave DFT its first guess, and found no other low minimum by pushing the atoms around this vacancy. Four further starting structures for DFT had a new bond between two of the vacancy's anions, or one anion moved into the empty site. Those gave no clearly lower form.", "The remaining notes are on the crystal's structure and ground state.", "Learned potentials relaxed some other structures of this formula and put them higher, and DFT didn't calculate them, so one may still be lower."]}, "run_times": {"this_property": ["The learned potential PET-OMat, relaxations of a supercell with a vacancy (71 atoms, 1 defect position): 49 s on 16 vCPUs (AMD EPYC).", "r²SCAN+U+rVV10 relaxation in a fixed cell, 16 runs (4 k-points, spin-polarised): from 96 s (72 atoms, 5 steps) to 6.7 min (71 atoms, 7 steps) on 16 vCPUs, summing to 59 min.", "r²SCAN+U+rVV10 single point (24 atoms, 12 k-points, spin-polarised): 15 s on 4 vCPUs (AMD EPYC).", "r²SCAN+U+rVV10 single point, 2 runs (spin-polarised): 8 s (24 atoms, 36 k-points) and 1.7 min (71 atoms, 12 k-points) on 16 vCPUs.", "Together these used 16 vCPU-hours.", "Its runs, timed or not, include those on the perfect crystal, but not any shared ones behind its element's energy."]}}